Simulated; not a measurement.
{"material": "ZrB₁₂ on Si(110)", "family": "metallic compounds on silicon and germanium", "design": {"semiconductor": "Si", "face": "(110)", "contact": "ZrB12"}, "name": "ZrB₁₂ on Si(110)", "semiconductor": "Si", "semiconductor_face": "(110)", "contact": "ZrB12", "contact_structure": "relaxed from COD 8100741", "contact_space_group": "Fm-3m", "spin": "none, so any magnetic order is left out", "terminating_element": null, "segregated_element": null, "method": "Periodic cells of alternating semiconductor and contact, each with two interfaces and its own orientation of the contact, which takes the strain. The learned potential PET-MAD chose each cell's endings and arrangement. Our DFT code then relaxed all but the semiconductor's middle in r²SCAN (PAW, 480 eV). A barrier joins r²SCAN's Fermi level to the bulk's HSE06 band edges through the electrostatic potential in that middle, with spin–orbit coupling in the valence edge. It and the interface energy are means of the cell's two interfaces. The interface energy is against the bulk semiconductor and the strained contact, whose strain energy is the learned potential's, at the chemical potentials given, and against the pure element for any added atoms. A relaxation has settled once its forces are under 0.12 eV/Å and the next step promises under 0.03 eV, or once they are under 0.35 eV/Å and two steps have gained under 0.03 eV.", "check_against_measurements": {"summary": "This method failed its comparison with measurements on such contacts. Against published barriers of 12 compound contacts on Si and Ge, half of them sputtered nitrides and most with one reading, it was 0.30 eV off (root mean square). The difference between two contacts was 0.36 eV off, which is worse than the 0.26 eV of predicting none, and had the right sign in only 7 of 18 pairs that differ by 0.2 eV or more. Three of the nitrides, including the worst miss, had an amorphous layer at the interface, which the calculation lacks, but it fails without them too. SiGe and interface energies are unchecked. So these values are this method's, and aren't known to be a real contact's.", "properties": {}}, "notes": ["every interface is clean and at 0 K; the search lets the outer 3 to 4 Å of each crystal mix, which for a reactive metal can take up most or all of the contact, as that may be only 11 Å thick", "the search is short and can miss the lowest arrangement, and the barriers have no image lowering or band bending", "the k-mesh is shifted to leave out the zone's centre, so states at a band's very edge aren't sampled; a negative barrier means that the Fermi level lies in the band, and its size is rough", "VASP supplied the band edges' small steps from the k-mesh to the true extrema, and the spin–orbit shift"], "caution": "Some of these results are doubtful; see the notes after them.", "electron_barrier_eV": 0.43, "hole_barrier_eV": 0.69, "hse06_band_gap_eV": 1.12, "interface_energy_J_per_m2": 1.38, "values_are": "means over the cells", "cells_without_a_result": 0, "barrier_standard_error_eV": 0.12, "barrier_standard_error_is": "from these cells' scatter", "chemical_potentials_against_the_elements_eV": {"Si": 0.0, "Zr": -1.48, "B": -0.12}, "cells": [{"contact_face": "(100)", "contact_strains_percent": [4.1, -1.9], "area_angstrom2": 83.7, "formula": "B140Si104Zr12", "electron_barrier_eV": 0.67, "hole_barrier_eV": 0.45, "interface_energy_J_per_m2": 1.27, "k_mesh": [6, 2, 1], "largest_force_eV_per_angstrom": 0.119, "relaxation_settled": true, "thickest_mixed_layer_angstrom": 0.0, "contact_atoms": 152, "contact_atoms_over_3.6_angstrom_from_the_semiconductors": 102, "structure_from_the_learned_potential": {"lattice_angstrom": [[0.0, 5.44, 0.0], [-15.386, 0.0, 0.0], [2.519, 2.687, 39.911]], "species": ["B", "B", "B", "B", "B", "B", "B", "B", "B", "B", "B", "B", "Zr", "Zr", "Zr", "B", "B", "B", "B", "B", "B", "B", "B", "B", "B", "B", "B", "B", "B", "B", "B", "B", "B", "B", "B", "B", "B", "Si", "Si", "Si", "Si", "Si", "Si", "Si", "Si", "Si", "Si", "Si", "Si", "Si", "Si", "Si", "Si", "Si", "Si", "Si", "Si", "Si", "Si", "Si", "Si", "Si", "Si", "Si", "Si", "Si", "Si", "Si", "Si", "Si", "Si", "Si", "Si", "Si", "Si", "Si", "Si", "Si", "Si", "Si", "Si", "Si", "Si", "Si", "Si", "Si", "Si", "Si", "Si", "Si", "Si", "Si", "Si", "Si", "Si", "Si", "Si", "Si", "Si", "Si", "Si", "Si", "Si", "Si", "Si", "Si", "Si", "Si", "Si", "Si", "Si", "Si", "Si", "Si", "Si", "Si", "Si", "Si", "Si", "Si", "Si", "Si", "Si", "Si", "Si", "Si", "Si", "Si", "Si", "Si", "Si", "Si", "Si", "Si", "Si", "Si", "Si", "Si", "Si", "Si", "Si", "B", "B", "B", "B", "B", "B", "B", "B", "B", "B", "B", "B", "B", "B", "B", "B", "B", "B", "B", "B", "B", "B", "Zr", "Zr", "Zr", "B", "B", "B", "B", "B", "B", "B", "B", "B", "B", "B", "B", "B", "B", "B", "B", "B", "B", "B", "B", "B", "B", "B", "B", "B", "B", "B", "B", "B", "B", "Zr", "Zr", "Zr", "B", "B", "B", "B", "B", "B", "B", "B", "B", "B", "B", "B", "B", "B", "B", "B", "B", "B", "B", "B", "B", "B", "B", "B", "B", "B", "B", "B", "B", "B", "B", "B", "B", "B", "B", "B", "Zr", "Zr", "Zr", "B", "B", "B", "B", "B", "B", "B", "B", "B", "B", "B", "B", "B", "B", "B", "B", "B", "B"], "cartesian_positions_angstrom": [[-12.966, 1.534, -15.81], [-4.308, 5.303, -15.818], [-9.547, 1.671, -15.704], [-7.73, 5.16, -15.705], [-14.706, 1.56, -15.669], [-2.567, 5.274, -15.665], [-2.648, 1.681, -15.604], [-14.63, 5.153, -15.594], [-12.859, 5.166, -15.55], [-4.42, 1.668, -15.556], [-7.725, 1.545, -15.555], [-9.551, 5.287, -15.552], [-0.952, 3.412, -14.661], [-11.158, 3.438, -14.661], [-6.116, 3.402, -14.668], [-13.663, 2.322, -14.455], [-3.62, 4.51, -14.46], [-8.682, 2.546, -14.429], [-8.594, 4.281, -14.429], [-13.725, 4.059, -14.402], [-3.553, 2.771, -14.408], [-10.502, 1.014, -14.359], [-6.775, 0.378, -14.36], [-12.278, 1.031, -14.307], [-4.998, 0.36, -14.315], [-1.832, 0.702, -14.287], [-0.051, 0.707, -14.286], [-7.592, 1.603, -13.587], [-9.684, 5.225, -13.588], [-4.456, 1.763, -13.293], [-12.823, 5.069, -13.285], [-14.58, 5.038, -13.191], [-2.7, 1.796, -13.186], [-13.7, 1.157, -13.085], [-3.577, 0.236, -13.09], [-9.238, 1.414, -13.045], [-8.036, 5.417, -13.05], [-11.732, 4.029, -11.726], [-5.55, 2.796, -11.729], [-15.3, 4.013, -11.586], [-1.986, 2.814, -11.58], [-7.658, 4.122, -11.527], [-9.622, 2.704, -11.524], [-13.547, 2.435, -11.488], [-3.738, 4.392, -11.494], [-5.745, 1.468, -9.713], [-11.544, 5.349, -9.709], [-0.023, 5.387, -9.648], [-1.878, 1.43, -9.647], [-9.642, 1.333, -9.623], [-7.646, 0.042, -9.62], [-13.461, 1.245, -9.531], [-3.827, 0.132, -9.532], [-5.763, 2.773, -7.737], [-11.532, 4.038, -7.737], [-9.605, 2.699, -7.699], [-7.69, 4.111, -7.698], [-1.914, 2.74, -7.692], [-13.463, 2.688, -7.68], [0.005, 4.072, -7.693], [-3.833, 4.124, -7.682], [-13.453, 1.349, -5.754], [-9.613, 1.358, -5.766], [-5.768, 1.383, -5.802], [-1.92, 1.366, -5.773], [-11.533, -0.018, -5.798], [-7.688, 0.008, -5.764], [-3.848, 0.016, -5.753], [0.004, 0.0, -5.771], [-11.539, 4.08, -3.846], [-7.693, 4.08, -3.846], [-3.846, 4.08, -3.846], [0.0, 4.08, -3.846], [-9.616, 2.72, -3.846], [-5.77, 2.72, -3.846], [-1.923, 2.72, -3.846], [-13.462, 2.72, -3.846], [-9.616, 1.36, -1.923], [-5.77, 1.36, -1.923], [-1.923, 1.36, -1.923], [-13.462, 1.36, -1.923], [-7.693, 0.0, -1.923], [-3.846, 0.0, -1.923], [0.0, 0.0, -1.923], [-11.539, 0.0, -1.923], [-7.693, 4.08, 0.0], [-3.846, 4.08, 0.0], [0.0, 4.08, 0.0], [-11.539, 4.08, 0.0], [-5.77, 2.72, 0.0], [-1.923, 2.72, 0.0], [-13.462, 2.72, 0.0], [-9.616, 2.72, 0.0], [-5.77, 1.36, 1.923], [-1.923, 1.36, 1.923], [-13.462, 1.36, 1.923], [-9.616, 1.36, 1.923], [-3.846, 0.0, 1.923], [0.0, 0.0, 1.923], [-11.539, 0.0, 1.923], [-7.693, 0.0, 1.923], [-3.846, 4.08, 3.846], [0.0, 4.08, 3.846], [-11.539, 4.08, 3.846], [-7.693, 4.08, 3.846], [-1.923, 2.72, 3.846], [-13.462, 2.72, 3.846], [-9.616, 2.72, 3.846], [-5.77, 2.72, 3.846], [-1.927, 1.359, 5.77], [-13.461, 1.345, 5.753], [-9.621, 1.352, 5.764], [-5.777, 1.377, 5.798], [-0.003, -0.005, 5.773], [-11.541, -0.023, 5.801], [-7.697, 0.002, 5.767], [-3.856, 0.011, 5.754], [-3.848, 4.11, 7.678], [-0.01, 4.061, 7.692], [-13.477, 2.678, 7.681], [-1.928, 2.728, 7.691], [-7.704, 4.099, 7.699], [-9.619, 2.686, 7.7], [-11.545, 4.026, 7.737], [-5.779, 2.76, 7.735], [-3.846, 0.117, 9.525], [-13.482, 1.232, 9.531], [-9.663, 1.311, 9.619], [-7.664, 0.022, 9.626], [-1.898, 1.413, 9.643], [-0.042, 5.371, 9.648], [-11.569, 5.333, 9.709], [-5.764, 1.45, 9.706], [-3.759, 4.37, 11.483], [-13.569, 2.413, 11.494], [-9.651, 2.676, 11.522], [-7.685, 4.091, 11.532], [-15.326, 3.987, 11.582], [-2.01, 2.79, 11.579], [-5.567, 2.779, 11.717], [-11.757, 4.011, 11.728], [-8.082, 5.386, 13.047], [-9.284, 1.382, 13.043], [-3.61, 0.21, 13.082], [-13.736, 1.129, 13.088], [-2.737, 1.771, 13.18], [-14.613, 5.007, 13.187], [-12.858, 5.041, 13.282], [-4.492, 1.738, 13.281], [-7.643, 1.577, 13.585], [-9.734, 5.195, 13.587], [-0.087, 0.677, 14.28], [-1.871, 0.674, 14.282], [-5.039, 0.335, 14.301], [-12.315, 1.001, 14.312], [-6.814, 0.356, 14.354], [-10.538, 0.994, 14.363], [-13.759, 4.032, 14.404], [-3.591, 2.746, 14.399], [-8.646, 4.248, 14.428], [-8.743, 2.51, 14.43], [-3.66, 4.483, 14.45], [-13.704, 2.292, 14.456], [-6.165, 3.368, 14.645], [-11.209, 3.409, 14.67], [-0.988, 3.384, 14.653], [-9.598, 5.259, 15.55], [-7.77, 1.517, 15.551], [-12.9, 5.139, 15.56], [-4.463, 1.643, 15.539], [-14.67, 5.123, 15.594], [-2.689, 1.651, 15.596], [-2.606, 5.245, 15.658], [-14.744, 1.526, 15.668], [-7.773, 5.132, 15.692], [-9.588, 1.637, 15.716], [-4.346, 5.28, 15.806], [-13.005, 1.505, 15.813], [-6.984, 4.272, 16.889], [-1.844, 4.319, 16.856], [-12.101, 4.289, 16.821], [-5.212, 4.336, 16.927], [-0.099, 4.288, 16.835], [-10.367, 4.337, 16.817], [-7.002, 2.441, 16.814], [-1.874, 2.486, 16.834], [-12.142, 2.445, 16.935], [-5.267, 2.492, 16.801], [-0.131, 2.453, 16.858], [-10.372, 2.503, 16.915], [-7.856, 3.358, 18.107], [-2.724, 3.351, 18.1], [-12.986, 3.46, 18.113], [-4.378, 3.303, 18.1], [-14.638, 3.409, 18.103], [-9.509, 3.455, 18.117], [-3.526, 0.774, 18.116], [-13.829, 0.563, 18.124], [-8.672, 0.684, 18.14], [-6.144, 5.244, 18.124], [-0.975, 5.234, 18.103], [-11.233, 5.218, 18.112], [-6.125, 1.55, 18.094], [-1.003, 1.547, 18.111], [-11.224, 1.524, 18.137], [-5.248, 2.462, 19.37], [-0.107, 2.476, 19.359], [-10.365, 2.484, 19.355], [-6.992, 2.477, 19.368], [-1.856, 2.477, 19.385], [-12.13, 2.47, 19.336], [-5.232, 4.29, 19.326], [-0.118, 4.303, 19.365], [-10.375, 4.306, 19.402], [-6.991, 4.297, 19.364], [-1.871, 4.302, 19.34], [-12.116, 4.297, 19.39], [-4.432, 1.568, 20.546], [-14.691, 1.58, 20.546], [-9.55, 1.591, 20.533], [-2.666, 1.587, 20.575], [-12.942, 1.58, 20.524], [-7.807, 1.578, 20.534], [-4.427, 5.185, 20.508], [-14.683, 5.191, 20.544], [-9.565, 5.201, 20.58], [-2.685, 5.194, 20.519], [-12.93, 5.19, 20.568], [-7.806, 5.193, 20.546], [-5.291, 0.607, 21.79], [-0.163, 0.65, 21.803], [-10.423, 0.747, 21.803], [-1.816, 0.588, 21.796], [-12.076, 0.704, 21.806], [-6.944, 0.704, 21.798], [-0.96, 3.498, 21.782], [-11.264, 3.294, 21.794], [-6.119, 3.37, 21.764], [-3.581, 2.526, 21.774], [-13.797, 2.505, 21.799], [-8.674, 2.501, 21.81], [-3.567, 4.272, 21.798], [-13.824, 4.257, 21.805], [-8.659, 4.247, 21.781], [-2.701, 5.206, 23.091], [-12.953, 5.174, 23.047], [-7.812, 5.22, 23.01], [-4.436, 5.156, 23.09], [-14.7, 5.206, 23.069], [-9.582, 5.164, 22.98], [-2.654, 1.609, 22.972], [-12.925, 1.566, 23.076], [-7.799, 1.612, 23.093], [-4.426, 1.546, 23.003], [-14.667, 1.596, 23.051], [-9.534, 1.564, 23.101]]}, "structure_relaxed_in_r2scan": {"lattice_angstrom": [[0.0, 5.44, 0.0], [-15.386, 0.0, 0.0], [2.559, 2.718, 39.877]], "species": ["B", "B", "B", "B", "B", "B", "B", "B", "B", "B", "B", "B", "Zr", "Zr", "Zr", "B", "B", "B", "B", "B", "B", "B", "B", "B", "B", "B", "B", "B", "B", "B", "B", "B", "B", "B", "B", "B", "B", "Si", "Si", "Si", "Si", "Si", "Si", "Si", "Si", "Si", "Si", "Si", "Si", "Si", "Si", "Si", "Si", "Si", "Si", "Si", "Si", "Si", "Si", "Si", "Si", "Si", "Si", "Si", "Si", "Si", "Si", "Si", "Si", "Si", "Si", "Si", "Si", "Si", "Si", "Si", "Si", "Si", "Si", "Si", "Si", "Si", "Si", "Si", "Si", "Si", "Si", "Si", "Si", "Si", "Si", "Si", "Si", "Si", "Si", "Si", "Si", "Si", "Si", "Si", "Si", "Si", "Si", "Si", "Si", "Si", "Si", "Si", "Si", "Si", "Si", "Si", "Si", "Si", "Si", "Si", "Si", "Si", "Si", "Si", "Si", "Si", "Si", "Si", "Si", "Si", "Si", "Si", "Si", "Si", "Si", "Si", "Si", "Si", "Si", "Si", "Si", "Si", "Si", "Si", "Si", "B", "B", "B", "B", "B", "B", "B", "B", "B", "B", "B", "B", "B", "B", "B", "B", "B", "B", "B", "B", "B", "B", "Zr", "Zr", "Zr", "B", "B", "B", "B", "B", "B", "B", "B", "B", "B", "B", "B", "B", "B", "B", "B", "B", "B", "B", "B", "B", "B", "B", "B", "B", "B", "B", "B", "B", "B", "Zr", "Zr", "Zr", "B", "B", "B", "B", "B", "B", "B", "B", "B", "B", "B", "B", "B", "B", "B", "B", "B", "B", "B", "B", "B", "B", "B", "B", "B", "B", "B", "B", "B", "B", "B", "B", "B", "B", "B", "B", "Zr", "Zr", "Zr", "B", "B", "B", "B", "B", "B", "B", "B", "B", "B", "B", "B", "B", "B", "B", "B", "B", "B"], "cartesian_positions_angstrom": [[-12.995, 1.481, -15.807], [-4.308, 5.335, -15.809], [-9.587, 1.662, -15.72], [-7.731, 5.133, -15.726], [-14.732, 1.544, -15.638], [-2.572, 5.252, -15.618], [-2.681, 1.66, -15.571], [-14.637, 5.132, -15.577], [-12.863, 5.136, -15.538], [-4.458, 1.67, -15.523], [-7.762, 1.528, -15.579], [-9.553, 5.267, -15.586], [-0.934, 3.402, -14.632], [-11.085, 3.449, -14.592], [-6.238, 3.358, -14.591], [-13.658, 2.308, -14.462], [-3.669, 4.492, -14.459], [-8.708, 2.53, -14.446], [-8.613, 4.267, -14.447], [-13.719, 4.042, -14.407], [-3.603, 2.761, -14.406], [-10.522, 0.996, -14.366], [-6.797, 0.361, -14.371], [-12.284, 0.998, -14.307], [-5.033, 0.353, -14.308], [-1.842, 0.696, -14.267], [-0.071, 0.675, -14.265], [-7.616, 1.594, -13.577], [-9.701, 5.204, -13.574], [-4.488, 1.746, -13.28], [-12.832, 5.05, -13.268], [-14.579, 5.027, -13.174], [-2.738, 1.77, -13.181], [-13.685, 1.143, -13.071], [-3.636, 0.221, -13.069], [-9.272, 1.41, -13.066], [-8.041, 5.387, -13.069], [-11.766, 4.0, -11.698], [-5.552, 2.8, -11.703], [-15.304, 3.979, -11.581], [-2.005, 2.818, -11.586], [-7.657, 4.1, -11.549], [-9.659, 2.699, -11.548], [-13.554, 2.413, -11.467], [-3.758, 4.38, -11.472], [-5.752, 1.46, -9.698], [-11.558, 5.335, -9.692], [-0.037, 5.372, -9.64], [-1.886, 1.424, -9.645], [-9.662, 1.325, -9.633], [-7.652, 0.035, -9.634], [-13.476, 1.229, -9.51], [-3.833, 0.128, -9.515], [-5.778, 2.772, -7.733], [-11.533, 4.025, -7.729], [-9.606, 2.686, -7.703], [-7.703, 4.114, -7.703], [-1.917, 2.731, -7.688], [-13.471, 2.689, -7.672], [-0.007, 4.066, -7.685], [-3.839, 4.108, -7.675], [-13.457, 1.348, -5.752], [-9.616, 1.355, -5.766], [-5.774, 1.38, -5.801], [-1.926, 1.358, -5.772], [-11.535, -0.02, -5.8], [-7.694, 0.005, -5.766], [-3.853, 0.011, -5.753], [0.002, 0.001, -5.771], [-11.539, 4.08, -3.846], [-7.693, 4.08, -3.846], [-3.846, 4.08, -3.846], [0.0, 4.08, -3.846], [-9.616, 2.72, -3.846], [-5.77, 2.72, -3.846], [-1.923, 2.72, -3.846], [-13.462, 2.72, -3.846], [-9.616, 1.36, -1.923], [-5.77, 1.36, -1.923], [-1.923, 1.36, -1.923], [-13.462, 1.36, -1.923], [-7.693, 0.0, -1.923], [-3.846, 0.0, -1.923], [0.0, 0.0, -1.923], [-11.539, 0.0, -1.923], [-7.693, 4.08, 0.0], [-3.846, 4.08, 0.0], [0.0, 4.08, 0.0], [-11.539, 4.08, 0.0], [-5.77, 2.72, 0.0], [-1.923, 2.72, 0.0], [-13.462, 2.72, 0.0], [-9.616, 2.72, 0.0], [-5.77, 1.36, 1.923], [-1.923, 1.36, 1.923], [-13.462, 1.36, 1.923], [-9.616, 1.36, 1.923], [-3.846, 0.0, 1.923], [0.0, 0.0, 1.923], [-11.539, 0.0, 1.923], [-7.693, 0.0, 1.923], [-3.846, 4.08, 3.846], [0.0, 4.08, 3.846], [-11.539, 4.08, 3.846], [-7.693, 4.08, 3.846], [-1.923, 2.72, 3.846], [-13.462, 2.72, 3.846], [-9.616, 2.72, 3.846], [-5.77, 2.72, 3.846], [-1.927, 1.359, 5.77], [-13.458, 1.349, 5.753], [-9.617, 1.355, 5.766], [-5.775, 1.379, 5.8], [0.001, 0.002, 5.77], [-11.537, -0.019, 5.8], [-7.695, 0.006, 5.765], [-3.854, 0.011, 5.751], [-3.841, 4.11, 7.671], [-0.009, 4.069, 7.687], [-13.474, 2.691, 7.674], [-1.92, 2.734, 7.683], [-7.706, 4.115, 7.702], [-9.609, 2.687, 7.702], [-11.535, 4.028, 7.732], [-5.78, 2.775, 7.728], [-3.838, 0.13, 9.509], [-13.481, 1.232, 9.513], [-9.662, 1.325, 9.631], [-7.653, 0.035, 9.633], [-1.891, 1.427, 9.638], [-0.043, 5.375, 9.643], [-11.562, 5.339, 9.697], [-5.756, 1.463, 9.69], [-3.762, 4.384, 11.465], [-13.558, 2.419, 11.47], [-9.659, 2.698, 11.547], [-7.657, 4.099, 11.546], [-15.311, 3.98, 11.584], [-2.013, 2.818, 11.579], [-5.55, 2.798, 11.696], [-11.765, 3.998, 11.701], [-8.047, 5.386, 13.064], [-9.278, 1.41, 13.066], [-3.633, 0.215, 13.069], [-13.682, 1.137, 13.066], [-2.74, 1.771, 13.172], [-14.581, 5.027, 13.178], [-12.831, 5.051, 13.277], [-4.486, 1.747, 13.266], [-7.619, 1.593, 13.572], [-9.704, 5.203, 13.574], [-0.09, 0.662, 14.265], [-1.861, 0.683, 14.263], [-5.035, 0.359, 14.303], [-12.286, 1.004, 14.306], [-6.797, 0.362, 14.363], [-10.522, 0.997, 14.368], [-13.717, 4.036, 14.404], [-3.6, 2.755, 14.404], [-8.613, 4.267, 14.443], [-8.708, 2.53, 14.444], [-3.661, 4.489, 14.459], [-13.651, 2.305, 14.457], [-6.236, 3.349, 14.589], [-11.082, 3.439, 14.59], [-0.997, 3.394, 14.63], [-9.558, 5.269, 15.577], [-7.767, 1.53, 15.584], [-12.862, 5.128, 15.522], [-4.457, 1.661, 15.533], [-14.638, 5.136, 15.568], [-2.683, 1.664, 15.575], [-2.587, 5.252, 15.634], [-14.747, 1.544, 15.617], [-7.732, 5.135, 15.717], [-9.589, 1.664, 15.724], [-4.324, 5.317, 15.804], [-13.011, 1.463, 15.807], [-6.949, 4.288, 16.904], [-1.822, 4.327, 16.831], [-12.066, 4.266, 16.78], [-5.172, 4.365, 16.94], [-0.073, 4.304, 16.798], [-10.337, 4.341, 16.812], [-6.993, 2.46, 16.823], [-1.866, 2.485, 16.809], [-12.157, 2.417, 16.939], [-5.259, 2.525, 16.781], [-0.118, 2.471, 16.818], [-10.377, 2.511, 16.912], [-7.84, 3.37, 18.104], [-2.702, 3.362, 18.086], [-12.972, 3.472, 18.088], [-4.355, 3.313, 18.089], [-14.624, 3.416, 18.078], [-9.495, 3.467, 18.109], [-3.441, 0.736, 18.029], [-13.864, 0.618, 18.136], [-8.662, 0.678, 17.936], [-6.108, 5.276, 18.121], [-0.946, 5.241, 18.078], [-11.228, 5.213, 18.091], [-6.09, 1.578, 18.084], [-0.979, 1.557, 18.086], [-11.216, 1.515, 18.123], [-5.229, 2.49, 19.372], [-0.089, 2.486, 19.342], [-10.345, 2.479, 19.326], [-6.971, 2.495, 19.363], [-1.841, 2.474, 19.364], [-12.121, 2.477, 19.305], [-5.201, 4.317, 19.299], [-0.097, 4.313, 19.344], [-10.368, 4.302, 19.396], [-6.976, 4.319, 19.339], [-1.849, 4.311, 19.322], [-12.107, 4.305, 19.373], [-4.417, 1.599, 20.55], [-14.671, 1.588, 20.532], [-9.533, 1.588, 20.503], [-2.641, 1.598, 20.568], [-12.92, 1.601, 20.511], [-7.791, 1.58, 20.511], [-4.393, 5.215, 20.479], [-14.665, 5.201, 20.53], [-9.56, 5.2, 20.575], [-2.654, 5.21, 20.502], [-12.912, 5.204, 20.553], [-7.784, 5.195, 20.536], [-5.266, 0.609, 21.766], [-0.137, 0.659, 21.797], [-10.406, 0.763, 21.785], [-1.79, 0.605, 21.787], [-12.06, 0.714, 21.789], [-6.92, 0.706, 21.77], [-0.899, 3.453, 21.735], [-11.319, 3.333, 21.85], [-6.099, 3.398, 21.936], [-3.544, 2.561, 21.752], [-13.783, 2.517, 21.789], [-8.67, 2.498, 21.79], [-3.532, 4.303, 21.784], [-13.816, 4.273, 21.797], [-8.653, 4.24, 21.754], [-2.696, 5.25, 23.096], [-12.939, 5.187, 23.043], [-7.811, 5.227, 22.97], [-4.425, 5.174, 23.062], [-14.688, 5.211, 23.077], [-9.589, 5.15, 22.934], [-2.604, 1.659, 22.937], [-12.895, 1.59, 23.066], [-7.768, 1.615, 23.051], [-4.384, 1.565, 22.963], [-14.643, 1.603, 23.057], [-9.502, 1.551, 23.092]]}}, {"contact_face": "(100)", "contact_strains_percent": [4.1, -1.9], "area_angstrom2": 83.7, "formula": "B133Si100Zr12", "electron_barrier_eV": 0.33, "hole_barrier_eV": 0.79, "interface_energy_J_per_m2": 1.53, "rough_electron_barriers_at_the_semiconductors_upper_and_lower_faces_from_the_field_in_its_middle_eV": [0.03, 0.63], "k_mesh": [4, 4, 1], "largest_force_eV_per_angstrom": 0.141, "relaxation_settled": true, "thickest_mixed_layer_angstrom": 0.0, "contact_atoms": 145, "contact_atoms_over_3.6_angstrom_from_the_semiconductors": 91, "structure_from_the_learned_potential": {"lattice_angstrom": [[-7.693, 0.0, 0.0], [-3.846, -10.879, 0.0], [-0.987, -2.928, 37.903]], "species": ["B", "B", "B", "B", "B", "B", "B", "B", "B", "B", "B", "B", "Zr", "Zr", "Zr", "B", "B", "B", "B", "B", "B", "B", "B", "B", "B", "B", "B", "B", "B", "B", "B", "B", "B", "B", "B", "B", "B", "B", "B", "Si", "Si", "Si", "Si", "Si", "Si", "Si", "Si", "Si", "Si", "Si", "Si", "Si", "Si", "Si", "Si", "Si", "Si", "Si", "Si", "Si", "Si", "Si", "Si", "Si", "Si", "Si", "Si", "Si", "Si", "Si", "Si", "Si", "Si", "Si", "Si", "Si", "Si", "Si", "Si", "Si", "Si", "Si", "Si", "Si", "Si", "Si", "Si", "Si", "Si", "Si", "Si", "Si", "Si", "Si", "Si", "Si", "Si", "Si", "Si", "Si", "Si", "Si", "Si", "Si", "Si", "Si", "Si", "Si", "Si", "Si", "Si", "Si", "Si", "Si", "Si", "Si", "Si", "Si", "Si", "Si", "Si", "Si", "Si", "Si", "Si", "Si", "Si", "Si", "Si", "Si", "Si", "Si", "Si", "Si", "Si", "Si", "Si", "Si", "Si", "B", "B", "B", "B", "B", "B", "B", "B", "B", "B", "B", "B", "B", "Zr", "Zr", "Zr", "B", "B", "B", "B", "B", "B", "B", "B", "B", "B", "B", "B", "B", "B", "B", "B", "B", "B", "B", "B", "B", "B", "B", "B", "Zr", "Zr", "Zr", "B", "B", "B", "B", "B", "B", "B", "B", "B", "B", "B", "B", "B", "B", "B", "B", "B", "B", "B", "B", "B", "B", "B", "B", "B", "B", "B", "B", "B", "B", "B", "B", "B", "B", "B", "B", "Zr", "Zr", "Zr", "B", "B", "B", "B", "B", "B", "B", "B", "B", "B", "B", "B", "B", "B", "B", "B", "B", "B", "B", "B", "B", "B", "B", "B"], "cartesian_positions_angstrom": [[-5.419, -0.218, -14.933], [-4.203, -3.814, -14.876], [-2.839, -2.652, -14.788], [-6.645, -8.591, -14.694], [-6.785, -6.385, -14.686], [-0.318, -0.233, -14.733], [-6.726, -1.417, -14.766], [-1.517, -3.801, -14.685], [-2.877, -5.01, -14.612], [-5.329, -7.442, -14.323], [-10.531, -9.824, -14.471], [-8.099, -7.548, -14.317], [-2.844, -0.357, -13.832], [-6.688, -3.739, -13.809], [-2.854, -7.298, -13.656], [-4.183, -2.585, -13.654], [-5.347, -1.355, -13.641], [-4.401, -4.894, -13.541], [-8.969, -10.183, -13.515], [-5.788, -6.011, -13.317], [-7.585, -9.0, -13.29], [-8.054, -1.35, -13.353], [-1.558, -2.611, -13.358], [-4.284, -10.158, -13.274], [-9.196, -4.887, -13.297], [-5.634, -8.913, -13.22], [-7.859, -6.098, -13.241], [-10.373, -9.737, -12.573], [-3.066, -5.159, -12.476], [-6.586, -1.707, -12.407], [-8.138, -7.635, -12.345], [-2.998, -2.334, -12.369], [-4.008, -3.717, -12.265], [-5.296, -7.351, -12.329], [-5.603, -0.333, -12.202], [-7.393, -0.279, -11.878], [-2.192, -3.767, -11.886], [-6.872, -6.573, -11.761], [-6.57, -8.39, -11.739], [-9.729, -8.281, -11.264], [-3.726, -6.692, -11.211], [-5.501, -2.975, -11.154], [-4.098, -1.093, -11.122], [-5.972, -9.322, -9.875], [-7.475, -5.637, -9.889], [-4.019, -10.736, -9.9], [-1.728, -4.209, -9.907], [-9.728, -9.547, -9.36], [-3.716, -5.383, -9.346], [-5.748, -4.212, -9.288], [-7.705, -10.735, -9.262], [-7.753, -1.27, -7.891], [-1.844, -2.796, -7.887], [-5.772, -8.142, -7.793], [-7.683, -6.805, -7.798], [-5.822, -2.635, -7.609], [-9.617, -8.124, -7.551], [-3.782, -1.442, -7.597], [-3.841, -6.818, -7.544], [-9.596, -9.567, -5.726], [-5.759, -9.494, -5.823], [-5.812, -4.056, -5.74], [-1.897, -4.06, -5.84], [-7.698, -5.461, -5.821], [-3.86, -5.383, -5.719], [-3.8, -0.019, -5.734], [-0.018, -0.014, -5.839], [-7.693, -6.8, -3.846], [-3.846, -6.8, -3.846], [-3.846, -1.36, -3.846], [-7.693, -1.36, -3.846], [-5.77, -2.72, -3.846], [-1.923, -2.72, -3.846], [-5.77, -8.159, -3.846], [-9.616, -8.159, -3.846], [-5.77, -4.08, -1.923], [-1.923, -4.08, -1.923], [-5.77, -9.519, -1.923], [-9.616, -9.519, -1.923], [-3.846, 0.0, -1.923], [0.0, 0.0, -1.923], [-3.846, -5.44, -1.923], [-7.693, -5.44, -1.923], [-3.846, -1.36, 0.0], [-7.693, -1.36, 0.0], [-3.846, -6.8, 0.0], [-7.693, -6.8, 0.0], [-5.77, -8.159, 0.0], [-9.616, -8.159, 0.0], [-1.923, -2.72, 0.0], [-5.77, -2.72, 0.0], [-5.77, -9.519, 1.923], [-9.616, -9.519, 1.923], [-1.923, -4.08, 1.923], [-5.77, -4.08, 1.923], [-3.846, -5.44, 1.923], [-7.693, -5.44, 1.923], [0.0, 0.0, 1.923], [-3.846, 0.0, 1.923], [-3.846, -6.8, 3.846], [-7.693, -6.8, 3.846], [-7.693, -1.36, 3.846], [-3.846, -1.36, 3.846], [-1.923, -2.72, 3.846], [-5.77, -2.72, 3.846], [-9.616, -8.159, 3.846], [-5.77, -8.159, 3.846], [-1.918, -4.066, 5.779], [-5.781, -4.064, 5.779], [-9.602, -9.539, 5.77], [-5.79, -9.538, 5.771], [-0.005, 0.004, 5.792], [-3.85, -0.019, 5.77], [-7.696, -5.436, 5.793], [-3.851, -5.419, 5.715], [-3.853, -6.926, 7.485], [-5.79, -2.666, 7.694], [-1.917, -2.668, 7.696], [-7.699, -6.815, 7.722], [-3.853, -1.345, 7.718], [-9.588, -8.195, 7.701], [-5.812, -8.196, 7.705], [-7.7, -1.306, 7.767], [-3.851, -5.498, 9.256], [-1.943, -4.139, 9.51], [-5.755, -4.136, 9.507], [-7.694, -5.437, 9.657], [-3.857, -10.727, 9.655], [-3.861, -0.034, 9.686], [-9.566, -9.457, 9.71], [-5.842, -9.46, 9.715], [-3.855, -6.746, 11.163], [-3.867, -1.475, 11.616], [-2.446, -3.363, 11.673], [-5.297, -3.365, 11.684], [-9.832, -8.36, 11.812], [-5.562, -8.36, 11.817], [-7.687, -5.904, 11.961], [-7.696, -0.413, 11.92], [-3.862, -4.805, 12.221], [-6.768, -7.382, 13.07], [-8.627, -7.378, 13.054], [-10.598, -9.758, 13.052], [-4.785, -9.752, 13.05], [-5.179, -1.83, 13.313], [-2.536, -1.816, 13.302], [-5.139, -4.519, 13.42], [-2.57, -4.515, 13.408], [-6.368, -0.68, 13.387], [-1.338, -0.673, 13.383], [-6.387, -5.612, 13.493], [-9.005, -5.595, 13.47], [-7.67, -3.212, 13.641], [-7.718, -10.522, 13.683], [-3.854, -6.641, 13.788], [-7.71, -7.965, 14.503], [-5.194, -3.15, 14.542], [-2.507, -3.142, 14.536], [-3.85, -9.268, 14.534], [-3.85, -1.945, 14.553], [-3.845, -4.323, 14.669], [-10.212, -10.422, 14.631], [-5.192, -10.411, 14.624], [-7.696, -0.785, 14.656], [-6.399, -6.784, 14.708], [-9.008, -6.775, 14.673], [-7.704, -5.502, 14.724], [-7.712, -9.152, 15.749], [-3.851, -8.054, 15.785], [-6.449, -10.39, 15.75], [-8.983, -10.418, 15.788], [-6.387, -3.142, 15.797], [-1.324, -3.121, 15.81], [-2.561, -6.799, 15.836], [-5.136, -6.8, 15.86], [-3.847, -0.795, 15.83], [-7.684, -1.936, 15.859], [-7.697, -4.339, 15.902], [-3.852, -5.502, 15.909], [-3.658, -10.404, 17.07], [-7.912, -6.792, 17.017], [-3.608, -3.135, 17.036], [-5.16, -5.533, 17.112], [-1.292, -1.868, 17.074], [-8.997, -9.179, 17.041], [-5.1, -8.075, 17.094], [-9.021, -4.357, 17.069], [-5.155, -0.783, 17.062], [-2.526, -5.551, 17.084], [-6.386, -1.953, 17.1], [-6.402, -9.174, 17.044], [-10.275, -8.056, 17.08], [-6.362, -4.338, 17.103], [-2.525, -0.7, 17.049], [-3.839, -8.012, 18.38], [-7.717, -4.388, 18.284], [-3.837, -0.753, 18.274], [-3.83, -5.548, 18.308], [-7.699, -1.909, 18.346], [-7.711, -9.175, 18.277], [-5.129, -6.794, 18.365], [-1.303, -3.128, 18.319], [-9.004, -10.415, 18.322], [-2.55, -6.792, 18.328], [-6.44, -3.149, 18.414], [-6.41, -10.389, 18.35], [-6.387, -6.81, 19.505], [-2.519, -3.114, 19.488], [-10.257, -10.408, 19.5], [-9.025, -6.812, 19.495], [-5.186, -3.128, 19.558], [-5.14, -10.389, 19.498], [-7.714, -7.996, 19.463], [-3.829, -4.327, 19.466], [-7.701, -0.745, 19.576], [-7.717, -5.598, 19.46], [-3.841, -1.941, 19.455], [-3.841, -9.168, 19.612], [-7.702, -10.396, 20.534], [-3.617, -6.721, 20.745], [-7.892, -3.221, 20.68], [-9.005, -5.555, 20.716], [-5.072, -1.806, 20.735], [-5.212, -9.243, 20.833], [-8.989, -8.066, 20.746], [-5.102, -4.453, 20.702], [-1.33, -0.67, 20.84], [-6.432, -5.512, 20.701], [-2.553, -1.852, 20.736], [-10.186, -9.272, 20.84], [-6.471, -8.096, 20.739], [-2.525, -4.367, 20.71], [-6.361, -0.685, 20.84], [-7.73, -8.1, 21.987], [-3.818, -4.383, 21.923], [-7.717, -0.76, 22.121], [-7.718, -5.543, 21.939], [-3.816, -1.844, 21.979], [-3.829, -9.123, 22.048], [-8.992, -6.801, 21.992], [-5.114, -3.128, 21.878], [-5.115, -10.368, 22.21], [-6.455, -6.802, 21.916], [-2.533, -3.12, 21.971], [-10.276, -10.423, 22.211]]}, "structure_relaxed_in_r2scan": {"lattice_angstrom": [[-7.693, 0.0, 0.0], [-3.846, -10.879, 0.0], [-0.985, -2.912, 37.938]], "species": ["B", "B", "B", "B", "B", "B", "B", "B", "B", "B", "B", "B", "Zr", "Zr", "Zr", "B", "B", "B", "B", "B", "B", "B", "B", "B", "B", "B", "B", "B", "B", "B", "B", "B", "B", "B", "B", "B", "B", "B", "B", "Si", "Si", "Si", "Si", "Si", "Si", "Si", "Si", "Si", "Si", "Si", "Si", "Si", "Si", "Si", "Si", "Si", "Si", "Si", "Si", "Si", "Si", "Si", "Si", "Si", "Si", "Si", "Si", "Si", "Si", "Si", "Si", "Si", "Si", "Si", "Si", "Si", "Si", "Si", "Si", "Si", "Si", "Si", "Si", "Si", "Si", "Si", "Si", "Si", "Si", "Si", "Si", "Si", "Si", "Si", "Si", "Si", "Si", "Si", "Si", "Si", "Si", "Si", "Si", "Si", "Si", "Si", "Si", "Si", "Si", "Si", "Si", "Si", "Si", "Si", "Si", "Si", "Si", "Si", "Si", "Si", "Si", "Si", "Si", "Si", "Si", "Si", "Si", "Si", "Si", "Si", "Si", "Si", "Si", "Si", "Si", "Si", "Si", "Si", "Si", "B", "B", "B", "B", "B", "B", "B", "B", "B", "B", "B", "B", "B", "Zr", "Zr", "Zr", "B", "B", "B", "B", "B", "B", "B", "B", "B", "B", "B", "B", "B", "B", "B", "B", "B", "B", "B", "B", "B", "B", "B", "B", "Zr", "Zr", "Zr", "B", "B", "B", "B", "B", "B", "B", "B", "B", "B", "B", "B", "B", "B", "B", "B", "B", "B", "B", "B", "B", "B", "B", "B", "B", "B", "B", "B", "B", "B", "B", "B", "B", "B", "B", "B", "Zr", "Zr", "Zr", "B", "B", "B", "B", "B", "B", "B", "B", "B", "B", "B", "B", "B", "B", "B", "B", "B", "B", "B", "B", "B", "B", "B", "B"], "cartesian_positions_angstrom": [[-5.421, -0.211, -14.923], [-4.22, -3.81, -14.809], [-2.836, -2.65, -14.8], [-6.664, -8.619, -14.71], [-6.782, -6.372, -14.684], [-0.353, -0.245, -14.726], [-6.742, -1.417, -14.768], [-1.505, -3.808, -14.669], [-2.884, -5.02, -14.641], [-5.366, -7.481, -14.39], [-10.543, -9.83, -14.49], [-8.101, -7.546, -14.339], [-2.859, -0.374, -13.818], [-6.691, -3.775, -13.785], [-2.93, -7.273, -13.629], [-4.165, -2.529, -13.655], [-5.364, -1.347, -13.643], [-4.356, -4.995, -13.559], [-8.994, -10.159, -13.534], [-5.71, -6.056, -13.369], [-7.638, -8.998, -13.335], [-8.056, -1.362, -13.352], [-1.571, -2.596, -13.373], [-4.288, -10.146, -13.294], [-9.234, -4.951, -13.322], [-5.606, -8.909, -13.242], [-7.906, -6.113, -13.257], [-10.386, -9.744, -12.57], [-3.081, -5.167, -12.418], [-6.59, -1.708, -12.417], [-8.148, -7.644, -12.37], [-3.014, -2.345, -12.355], [-4.045, -3.734, -12.31], [-5.313, -7.377, -12.323], [-5.601, -0.326, -12.204], [-7.408, -0.286, -11.89], [-2.198, -3.768, -11.888], [-6.865, -6.575, -11.798], [-6.599, -8.416, -11.774], [-9.736, -8.293, -11.274], [-3.742, -6.714, -11.177], [-5.527, -2.98, -11.172], [-4.102, -1.101, -11.115], [-5.996, -9.338, -9.891], [-7.471, -5.652, -9.898], [-4.034, -10.754, -9.91], [-1.722, -4.205, -9.914], [-9.744, -9.552, -9.353], [-3.715, -5.38, -9.324], [-5.755, -4.211, -9.299], [-7.724, -10.751, -9.25], [-7.763, -1.272, -7.883], [-1.839, -2.81, -7.881], [-5.78, -8.158, -7.8], [-7.683, -6.813, -7.797], [-5.83, -2.637, -7.614], [-9.62, -8.128, -7.546], [-3.782, -1.459, -7.591], [-3.854, -6.823, -7.533], [-9.598, -9.573, -5.723], [-5.76, -9.503, -5.822], [-5.82, -4.052, -5.742], [-1.902, -4.063, -5.833], [-7.703, -5.46, -5.823], [-3.866, -5.381, -5.715], [-3.8, -0.028, -5.736], [-0.018, -0.016, -5.836], [-7.693, -6.8, -3.846], [-3.846, -6.8, -3.846], [-3.846, -1.36, -3.846], [-7.693, -1.36, -3.846], [-5.77, -2.72, -3.846], [-1.923, -2.72, -3.846], [-5.77, -8.159, -3.846], [-9.616, -8.159, -3.846], [-5.77, -4.08, -1.923], [-1.923, -4.08, -1.923], [-5.77, -9.519, -1.923], [-9.616, -9.519, -1.923], [-3.846, 0.0, -1.923], [0.0, 0.0, -1.923], [-3.846, -5.44, -1.923], [-7.693, -5.44, -1.923], [-3.846, -1.36, 0.0], [-7.693, -1.36, 0.0], [-3.846, -6.8, 0.0], [-7.693, -6.8, 0.0], [-5.77, -8.159, 0.0], [-9.616, -8.159, 0.0], [-1.923, -2.72, 0.0], [-5.77, -2.72, 0.0], [-5.77, -9.519, 1.923], [-9.616, -9.519, 1.923], [-1.923, -4.08, 1.923], [-5.77, -4.08, 1.923], [-3.846, -5.44, 1.923], [-7.693, -5.44, 1.923], [0.0, 0.0, 1.923], [-3.846, 0.0, 1.923], [-3.846, -6.8, 3.846], [-7.693, -6.8, 3.846], [-7.693, -1.36, 3.846], [-3.846, -1.36, 3.846], [-1.923, -2.72, 3.846], [-5.77, -2.72, 3.846], [-9.616, -8.159, 3.846], [-5.77, -8.159, 3.846], [-1.913, -4.064, 5.78], [-5.779, -4.062, 5.781], [-9.596, -9.534, 5.776], [-5.789, -9.536, 5.775], [0.0, 0.008, 5.798], [-3.847, -0.02, 5.774], [-7.692, -5.436, 5.794], [-3.847, -5.427, 5.722], [-3.847, -6.928, 7.506], [-5.784, -2.669, 7.697], [-1.909, -2.671, 7.697], [-7.692, -6.8, 7.732], [-3.846, -1.339, 7.726], [-9.571, -8.196, 7.714], [-5.814, -8.198, 7.714], [-7.693, -1.3, 7.777], [-3.847, -5.492, 9.264], [-1.956, -4.122, 9.52], [-5.739, -4.119, 9.521], [-7.693, -5.425, 9.669], [-3.845, -10.726, 9.68], [-3.846, -0.039, 9.707], [-9.553, -9.437, 9.742], [-5.83, -9.438, 9.743], [-3.841, -6.713, 11.179], [-3.842, -1.46, 11.659], [-2.347, -3.343, 11.712], [-5.327, -3.347, 11.71], [-9.812, -8.36, 11.87], [-5.563, -8.358, 11.869], [-7.689, -5.886, 11.99], [-7.686, -0.45, 11.948], [-3.841, -4.793, 12.211], [-6.775, -7.377, 13.106], [-8.603, -7.375, 13.105], [-10.603, -9.765, 13.074], [-4.77, -9.766, 13.074], [-5.161, -1.825, 13.397], [-2.524, -1.818, 13.394], [-5.1, -4.513, 13.462], [-2.578, -4.509, 13.461], [-6.369, -0.688, 13.44], [-1.311, -0.688, 13.442], [-6.391, -5.568, 13.525], [-8.986, -5.57, 13.526], [-7.692, -3.153, 13.607], [-7.677, -10.535, 13.711], [-3.843, -6.631, 13.798], [-7.691, -7.967, 14.534], [-5.175, -3.143, 14.604], [-2.504, -3.141, 14.604], [-3.842, -9.22, 14.543], [-3.838, -1.903, 14.606], [-3.84, -4.347, 14.733], [-10.207, -10.41, 14.661], [-5.168, -10.409, 14.66], [-7.686, -0.805, 14.7], [-6.389, -6.749, 14.723], [-8.991, -6.752, 14.72], [-7.688, -5.456, 14.761], [-7.693, -9.138, 15.802], [-3.85, -8.031, 15.804], [-6.401, -10.382, 15.829], [-8.979, -10.39, 15.833], [-6.343, -3.126, 15.86], [-1.338, -3.126, 15.864], [-2.547, -6.793, 15.889], [-5.148, -6.789, 15.898], [-3.84, -0.764, 15.888], [-7.684, -1.955, 15.889], [-7.686, -4.307, 15.943], [-3.843, -5.509, 15.967], [-3.852, -10.408, 16.992], [-7.708, -6.768, 17.002], [-3.807, -3.144, 16.975], [-5.166, -5.546, 17.142], [-1.288, -1.88, 17.112], [-8.985, -9.155, 17.084], [-5.096, -8.064, 17.118], [-9.018, -4.362, 17.113], [-5.157, -0.732, 17.102], [-2.52, -5.554, 17.135], [-6.381, -1.9, 17.127], [-6.397, -9.152, 17.09], [-10.296, -8.062, 17.114], [-6.358, -4.338, 17.134], [-2.525, -0.712, 17.098], [-3.848, -8.013, 18.411], [-7.701, -4.369, 18.307], [-3.838, -0.718, 18.332], [-3.844, -5.541, 18.334], [-7.694, -1.902, 18.369], [-7.694, -9.169, 18.328], [-5.138, -6.793, 18.389], [-1.302, -3.124, 18.353], [-8.996, -10.386, 18.378], [-2.56, -6.794, 18.38], [-6.406, -3.12, 18.403], [-6.386, -10.382, 18.385], [-6.399, -6.795, 19.515], [-2.524, -3.11, 19.502], [-10.264, -10.39, 19.511], [-9.007, -6.805, 19.509], [-5.175, -3.105, 19.557], [-5.132, -10.39, 19.532], [-7.703, -8.001, 19.516], [-3.841, -4.334, 19.502], [-7.696, -0.73, 19.592], [-7.708, -5.568, 19.492], [-3.833, -1.911, 19.503], [-3.844, -9.163, 19.637], [-7.655, -10.386, 20.686], [-3.809, -6.692, 20.837], [-7.791, -3.214, 20.847], [-8.996, -5.539, 20.745], [-5.102, -1.813, 20.764], [-5.189, -9.215, 20.854], [-8.989, -8.054, 20.779], [-5.134, -4.415, 20.726], [-1.305, -0.702, 20.861], [-6.43, -5.511, 20.736], [-2.534, -1.868, 20.764], [-10.181, -9.263, 20.864], [-6.437, -8.049, 20.778], [-2.527, -4.362, 20.733], [-6.373, -0.66, 20.865], [-7.72, -8.077, 22.021], [-3.832, -4.38, 21.942], [-7.719, -0.739, 22.148], [-7.721, -5.532, 21.988], [-3.822, -1.847, 21.99], [-3.835, -9.122, 22.068], [-8.997, -6.794, 22.022], [-5.123, -3.121, 21.923], [-5.153, -10.376, 22.195], [-6.445, -6.779, 21.98], [-2.545, -3.117, 22.008], [-10.266, -10.405, 22.233]]}}, {"contact_face": "(110)", "contact_strains_percent": [4.1, 4.1], "area_angstrom2": 41.8, "formula": "B62Si52Zr6", "electron_barrier_eV": 0.28, "hole_barrier_eV": 0.84, "interface_energy_J_per_m2": 1.35, "k_mesh": [6, 4, 1], "largest_force_eV_per_angstrom": 0.114, "relaxation_settled": true, "thickest_mixed_layer_angstrom": 0.0, "contact_atoms": 68, "contact_atoms_over_3.6_angstrom_from_the_semiconductors": 42, "structure_from_the_learned_potential": {"lattice_angstrom": [[0.0, 5.44, 0.0], [-7.693, 0.0, 0.0], [-0.018, 2.692, 38.619]], "species": ["Zr", "B", "B", "B", "B", "B", "B", "B", "B", "B", "B", "B", "B", "B", "B", "Zr", "Si", "Si", "Si", "Si", "Si", "Si", "Si", "Si", "Si", "Si", "Si", "Si", "Si", "Si", "Si", "Si", "Si", "Si", "Si", "Si", "Si", "Si", "Si", "Si", "Si", "Si", "Si", "Si", "Si", "Si", "Si", "Si", "Si", "Si", "Si", "Si", "Si", "Si", "Si", "Si", "Si", "Si", "Si", "Si", "Si", "Si", "Si", "Si", "Si", "Si", "Si", "Si", "Zr", "B", "B", "B", "B", "B", "B", "B", "B", "B", "B", "B", "B", "B", "B", "Zr", "B", "B", "B", "B", "B", "B", "B", "B", "B", "B", "B", "B", "Zr", "B", "B", "B", "B", "B", "B", "B", "B", "B", "B", "B", "B", "Zr", "B", "B", "B", "B", "B", "B", "B", "B", "B", "B"], "cartesian_positions_angstrom": [[-6.035, 2.544, -15.666], [-1.954, 4.459, -15.543], [-1.957, 0.786, -15.528], [-0.674, 1.718, -14.57], [-3.177, 1.722, -14.528], [-0.75, 3.583, -14.521], [-3.1, 3.598, -14.485], [-5.789, 5.079, -14.402], [-7.123, 0.882, -13.729], [-4.422, 0.877, -13.711], [-1.923, 2.544, -13.62], [-7.284, 4.574, -13.541], [-4.269, 4.58, -13.538], [-5.757, 3.588, -13.425], [-5.773, 1.831, -13.249], [-1.908, 5.362, -13.241], [-1.912, 2.797, -11.599], [-7.578, 4.071, -11.51], [-3.94, 4.083, -11.506], [-5.752, 2.58, -11.409], [-1.914, 1.374, -9.69], [-7.684, 0.021, -9.62], [-3.836, 0.02, -9.611], [-5.76, 1.308, -9.485], [-1.916, 2.71, -7.723], [-0.011, 4.086, -7.702], [-3.82, 4.084, -7.696], [-5.764, 2.754, -7.654], [-5.766, 1.36, -5.76], [-1.919, 1.364, -5.782], [-3.837, 0.004, -5.77], [-0.002, 0.003, -5.771], [-3.846, 4.08, -3.846], [0.0, 4.08, -3.846], [-1.923, 2.72, -3.846], [-5.77, 2.72, -3.846], [-1.923, 1.36, -1.923], [-5.77, 1.36, -1.923], [0.0, 0.0, -1.923], [-3.846, 0.0, -1.923], [0.0, 4.08, 0.0], [-3.846, 4.08, 0.0], [-5.77, 2.72, 0.0], [-1.923, 2.72, 0.0], [-5.77, 1.36, 1.923], [-1.923, 1.36, 1.923], [-3.846, 0.0, 1.923], [0.0, 0.0, 1.923], [-3.846, 4.08, 3.846], [0.0, 4.08, 3.846], [-1.923, 2.72, 3.846], [-5.77, 2.72, 3.846], [-1.927, 1.353, 5.757], [-5.773, 1.358, 5.779], [0.002, -0.003, 5.773], [-3.857, -0.004, 5.774], [-1.931, 2.743, 7.654], [-7.68, 4.072, 7.698], [-3.872, 4.073, 7.701], [-5.777, 2.696, 7.725], [-1.934, 1.291, 9.482], [-7.703, 0.004, 9.613], [-3.858, 0.004, 9.619], [-5.781, 1.355, 9.69], [-1.933, 2.557, 11.41], [-0.118, 4.061, 11.507], [-3.756, 4.05, 11.508], [-5.784, 2.776, 11.599], [-5.776, 5.346, 13.24], [-1.943, 1.812, 13.249], [-1.925, 3.568, 13.427], [-0.439, 4.56, 13.537], [-3.456, 4.553, 13.537], [-5.789, 2.516, 13.62], [-0.596, 0.857, 13.716], [-3.293, 0.86, 13.726], [-1.96, 5.056, 14.401], [-6.964, 3.576, 14.482], [-4.615, 3.561, 14.517], [-7.046, 1.7, 14.531], [-4.537, 1.694, 14.57], [-5.822, 0.76, 15.526], [-5.818, 4.436, 15.539], [-2.202, 2.516, 15.669], [-2.005, 5.223, 16.159], [-4.519, 1.652, 16.348], [-7.176, 1.649, 16.306], [-4.51, 3.465, 16.312], [-7.173, 3.471, 16.274], [-3.274, 0.734, 17.119], [-3.275, 4.34, 17.134], [-0.745, 0.756, 17.079], [-0.723, 4.338, 17.104], [-5.851, 2.584, 17.175], [-1.999, 1.651, 18.057], [-1.998, 3.422, 18.056], [-5.787, 5.302, 18.019], [-5.835, 2.565, 18.853], [-0.697, 4.339, 18.9], [-3.29, 4.338, 18.927], [-0.676, 0.725, 18.873], [-3.309, 0.73, 18.905], [-7.159, 3.449, 19.714], [-7.139, 1.619, 19.691], [-4.521, 3.445, 19.747], [-4.541, 1.619, 19.72], [-1.989, 5.283, 19.768], [-5.846, 4.37, 20.558], [-5.844, 0.702, 20.561], [-1.947, 2.575, 20.6], [-2.007, 5.3, 21.446], [-4.57, 1.617, 21.515], [-7.122, 1.619, 21.483], [-4.592, 3.475, 21.542], [-7.118, 3.454, 21.5], [-3.329, 0.749, 22.343], [-3.335, 4.369, 22.316], [-0.665, 0.744, 22.304], [-0.671, 4.371, 22.272], [-5.852, 2.501, 22.458]]}, "structure_relaxed_in_r2scan": {"lattice_angstrom": [[0.0, 5.44, 0.0], [-7.693, 0.0, 0.0], [-0.026, 2.746, 38.624]], "species": ["Zr", "B", "B", "B", "B", "B", "B", "B", "B", "B", "B", "B", "B", "B", "B", "Zr", "Si", "Si", "Si", "Si", "Si", "Si", "Si", "Si", "Si", "Si", "Si", "Si", "Si", "Si", "Si", "Si", "Si", "Si", "Si", "Si", "Si", "Si", "Si", "Si", "Si", "Si", "Si", "Si", "Si", "Si", "Si", "Si", "Si", "Si", "Si", "Si", "Si", "Si", "Si", "Si", "Si", "Si", "Si", "Si", "Si", "Si", "Si", "Si", "Si", "Si", "Si", "Si", "Zr", "B", "B", "B", "B", "B", "B", "B", "B", "B", "B", "B", "B", "B", "B", "Zr", "B", "B", "B", "B", "B", "B", "B", "B", "B", "B", "B", "B", "Zr", "B", "B", "B", "B", "B", "B", "B", "B", "B", "B", "B", "B", "Zr", "B", "B", "B", "B", "B", "B", "B", "B", "B", "B"], "cartesian_positions_angstrom": [[-5.852, 2.352, -15.636], [-1.93, 4.383, -15.576], [-1.937, 0.719, -15.56], [-0.65, 1.642, -14.585], [-3.2, 1.644, -14.573], [-0.755, 3.506, -14.532], [-3.091, 3.51, -14.522], [-5.779, 5.056, -14.422], [-7.115, 0.828, -13.741], [-4.432, 0.831, -13.741], [-1.923, 2.457, -13.652], [-7.263, 4.505, -13.569], [-4.278, 4.51, -13.573], [-5.767, 3.531, -13.445], [-5.772, 1.776, -13.214], [-1.916, 5.322, -13.256], [-1.929, 2.778, -11.633], [-7.564, 4.035, -11.527], [-3.984, 4.041, -11.527], [-5.772, 2.535, -11.389], [-1.923, 1.384, -9.681], [-7.705, -0.005, -9.642], [-3.833, -0.003, -9.642], [-5.769, 1.274, -9.47], [-1.923, 2.724, -7.72], [-0.022, 4.096, -7.701], [-3.825, 4.095, -7.702], [-5.771, 2.76, -7.672], [-5.77, 1.371, -5.772], [-1.924, 1.369, -5.786], [-3.841, 0.007, -5.769], [-0.007, 0.008, -5.768], [-3.846, 4.08, -3.846], [0.0, 4.08, -3.846], [-1.923, 2.72, -3.846], [-5.77, 2.72, -3.846], [-1.923, 1.36, -1.923], [-5.77, 1.36, -1.923], [0.0, 0.0, -1.923], [-3.846, 0.0, -1.923], [0.0, 4.08, 0.0], [-3.846, 4.08, 0.0], [-5.77, 2.72, 0.0], [-1.923, 2.72, 0.0], [-5.77, 1.36, 1.923], [-1.923, 1.36, 1.923], [-3.846, 0.0, 1.923], [0.0, 0.0, 1.923], [-3.846, 4.08, 3.846], [0.0, 4.08, 3.846], [-1.923, 2.72, 3.846], [-5.77, 2.72, 3.846], [-1.928, 1.371, 5.771], [-5.775, 1.368, 5.785], [0.001, 0.007, 5.769], [-3.858, 0.007, 5.769], [-1.932, 2.765, 7.668], [-7.679, 4.098, 7.704], [-3.876, 4.1, 7.703], [-5.777, 2.728, 7.716], [-1.934, 1.284, 9.469], [-7.69, 0.008, 9.639], [-3.87, 0.006, 9.641], [-5.78, 1.395, 9.681], [-1.938, 2.548, 11.387], [-0.151, 4.056, 11.524], [-3.732, 4.047, 11.526], [-5.79, 2.793, 11.631], [-5.781, 5.343, 13.253], [-1.946, 1.796, 13.213], [-1.942, 3.552, 13.441], [-0.452, 4.531, 13.569], [-3.438, 4.525, 13.566], [-5.789, 2.478, 13.651], [-0.606, 0.851, 13.739], [-3.29, 0.848, 13.739], [-1.954, 5.078, 14.419], [-6.958, 3.532, 14.518], [-4.622, 3.528, 14.53], [-7.067, 1.665, 14.57], [-4.518, 1.663, 14.584], [-5.806, 0.741, 15.557], [-5.799, 4.405, 15.574], [-2.036, 2.374, 15.632], [-1.966, 5.196, 16.169], [-4.488, 1.612, 16.369], [-7.139, 1.621, 16.348], [-4.462, 3.437, 16.317], [-7.145, 3.443, 16.309], [-3.228, 0.705, 17.115], [-3.219, 4.286, 17.132], [-0.716, 0.724, 17.092], [-0.705, 4.294, 17.117], [-5.804, 2.563, 17.196], [-1.964, 1.59, 18.084], [-1.964, 3.366, 18.078], [-5.706, 5.266, 17.974], [-5.803, 2.53, 18.873], [-0.666, 4.281, 18.909], [-3.263, 4.285, 18.923], [-0.621, 0.654, 18.864], [-3.297, 0.653, 18.886], [-7.145, 3.373, 19.736], [-7.11, 1.566, 19.699], [-4.468, 3.374, 19.757], [-4.512, 1.562, 19.713], [-1.956, 5.25, 19.749], [-5.811, 4.311, 20.536], [-5.812, 0.647, 20.543], [-1.863, 2.548, 20.647], [-1.959, 5.285, 21.425], [-4.554, 1.575, 21.504], [-7.067, 1.568, 21.49], [-4.563, 3.446, 21.528], [-7.076, 3.428, 21.507], [-3.301, 0.726, 22.312], [-3.295, 4.344, 22.272], [-0.617, 0.72, 22.305], [-0.642, 4.334, 22.254], [-5.814, 2.479, 22.452]]}}], "notes_on_the_results": {"notes": ["the chemical potentials given are in the middle of the range that the two crystals allow; the search could add or remove atoms at those, as if from a reservoir, and the interface energy includes what that gained; had the two crystals been their only source, with pure elements left over, the same cells would give about 1.5 J/m², or less if those elements reacted in turn", "at electron barriers under 0.11 eV the Fermi level is inside r²SCAN's own conduction band, whose electrons may hold the barrier up"]}, "run_times": ["structure search with the learned potential PET-MAD, 3 runs (120 to 256 atoms): 585 to 1,536 s each on 16 vCPUs (AMD EPYC).", "r²SCAN relaxation in our DFT code, 3 runs (120 to 256 atoms): 123 to 938 s each on 16 vCPUs (AMD EPYC, Intel Xeon).", "r²SCAN single point in our DFT code (256 atoms): 958 s on 16 vCPUs (AMD EPYC).", "r²SCAN single point in our DFT code, 2 runs (120 to 245 atoms): 63 to 210 s each on 16 vCPUs (AMD EPYC)."]}